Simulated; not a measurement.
{"material": "amorphous Hf₅₇Al₂₃Mg₂₀ oxide", "nominal_atomic_percent": {"Al": 8.57, "Hf": 21.23, "Mg": 7.45, "O": 62.76}, "how_its_cells_were_made": "The learned potential PET-MAD-S 1.6 cooled 6 melts of about 98 atoms (starting temperature 4000 to 4400 K) at 89 to 96 K/ps, with its pressure corrected to DFT's, to 45% of their starting temperature, and then to 300 K in a few ps. VASP, in r²SCAN+rVV10 without spin, then relaxed each glass's atoms and volume at 0 K. Springs kept the hot anions from pairing. So fast a quench leaves more disorder than a real glass has, and the composition may really crystallise or unmix.", "cell": "Number 2 of 6. One cell's values scatter about the glass's.", "atoms_in_the_cell": {"Al": 8, "Hf": 21, "Mg": 8, "O": 62}, "structure": {"method": "A learned potential's quench, last relaxed in r²SCAN+rVV10 by our DFT code.", "cubic_cell_side_angstrom": 10.721, "positions_angstrom": {"Al": [[10.14, 5.09, 2.91], [6.48, 3.51, 7.89], [3.83, 9.7, 8.34], [8.05, 7.38, 8.47], [9.69, 10.26, 0.53], [3.94, 4.84, 3.97], [10.23, 10.55, 5.22], [8.82, 2.22, 3.83]], "Hf": [[10.28, 6.25, 5.86], [9.35, 2.51, 9.65], [3.97, 1.74, 2.75], [1.25, 4.25, 10.57], [2.29, 1.3, 5.57], [7.41, 8.75, 6.13], [2.06, 6.61, 1.9], [7.09, 5.03, 4.88], [1.94, 4.27, 6.69], [2.04, 6.8, 8.79], [9.94, 8.03, 3.35], [6.84, 1.47, 0.93], [7.21, 9.76, 2.82], [4.75, 4.28, 0.38], [4.96, 6.36, 6.82], [4.65, 9.65, 1.1], [2.03, 8.68, 6.0], [8.22, 5.23, 0.35], [4.11, 2.07, 8.91], [5.32, 0.52, 6.11], [1.66, 9.94, 2.46]], "Mg": [[1.84, 0.95, 10.6], [9.57, 10.21, 8.2], [6.51, 10.04, 9.39], [4.32, 8.0, 4.0], [9.34, 2.73, 6.58], [5.34, 7.05, 9.82], [10.14, 7.65, 0.21], [1.18, 3.03, 3.2]], "O": [[5.28, 3.83, 9.18], [3.19, 3.59, 2.99], [3.47, 10.55, 6.57], [9.81, 1.43, 8.06], [6.35, 7.02, 5.43], [3.62, 4.99, 5.75], [9.89, 3.37, 3.02], [3.14, 0.36, 9.24], [5.67, 2.01, 7.38], [9.87, 1.51, 5.02], [6.38, 6.99, 8.18], [4.22, 1.56, 4.75], [0.63, 8.12, 1.88], [1.04, 6.58, 10.5], [5.34, 2.81, 1.57], [5.67, 1.12, 9.99], [0.12, 8.16, 5.33], [1.99, 1.15, 3.47], [5.66, 4.77, 3.65], [8.79, 7.05, 6.9], [7.98, 1.07, 2.74], [7.89, 9.11, 8.33], [3.94, 6.41, 8.61], [6.74, 9.99, 0.71], [1.55, 3.11, 5.13], [0.97, 4.71, 1.84], [0.52, 6.25, 3.74], [3.14, 2.93, 10.49], [7.72, 3.24, 0.32], [2.38, 8.69, 8.1], [8.95, 9.11, 1.73], [1.02, 10.54, 6.13], [8.16, 3.44, 8.2], [3.04, 8.47, 1.51], [8.99, 9.94, 6.26], [9.21, 6.15, 1.8], [3.2, 5.51, 0.55], [6.45, 10.14, 4.93], [0.52, 0.14, 1.08], [10.17, 9.3, 9.86], [8.16, 8.5, 4.16], [3.9, 7.81, 5.96], [8.66, 0.86, 10.64], [10.58, 4.41, 6.58], [1.45, 6.55, 6.82], [5.56, 9.85, 7.58], [3.18, 0.37, 1.37], [3.4, 6.39, 3.34], [2.66, 9.21, 4.14], [10.63, 9.94, 3.61], [7.87, 3.17, 5.01], [6.18, 5.72, 0.3], [6.18, 4.68, 6.63], [5.51, 0.44, 2.41], [5.56, 8.59, 2.59], [2.81, 2.49, 7.3], [9.93, 4.46, 10.25], [8.64, 6.79, 9.94], [0.59, 2.39, 10.27], [8.95, 5.74, 4.35], [4.75, 8.94, 9.87], [1.81, 4.74, 8.69]]}}, "density": {"method": "The volume that VASP's r²SCAN+rVV10 gave after the learned potential's quench.", "known_error": "It was 4% from the measured density (root mean square) in 45 oxide glasses and dense films.", "g_per_cm3": 6.94}, "thermal_conductivity": {"method": "Calculated by the harmonic theory of Allen and Feldman, in r²SCAN+rVV10 without spin, by our plane-wave PAW DFT code. That relaxed the cell's atoms again at its volume, to 0.003 eV/Å, and found its force constants by perturbation theory, at 500 eV and Γ. They were interpolated to 4×4×4 wavevectors, with the long-ranged forces of the Born charges. A mode's diffusivity sums its couplings to the others by the heat flux, and we gave that sum's delta function a Gaussian's standard deviation of 1.2 meV, which is four spacings of the lower half of the modes. The modes have Bose–Einstein statistics, and the structure is frozen at every temperature. Anharmonicity, the long free paths of sound waves, any electrons' heat and a film's interfaces are left out.", "known_error": "It usually reads low, and it failed its check on films. For about 55 bulk oxide glasses at room temperature, it gave a median 0.8 of the measured value, and 0.65 to 1.1 for eight in ten. About a quarter of those were measured as diffusivities, which we multiplied by our own heat capacities. For 19 oxide and nitride films the median was 0.8 too, but that range was 0.5 to 1.6, and it predicted the changes between one laboratory's films no better than assuming none. In–Zn and In–Ga–Zn oxides read 0.45 to 0.75, and no oxide of Hf or Zr could be checked. Other temperatures are nearly unchecked, and the cold values can be much lower still, as Si₃N₄'s was at 100 K.", "at_300_k_w_per_m_k": 0.801, "along_x_y_and_z_at_300_k_w_per_m_k": [0.819, 0.804, 0.781], "by_temperature_w_per_m_k": {"100 K": 0.357, "150 K": 0.518, "200 K": 0.643, "250 K": 0.735, "300 K": 0.801, "400 K": 0.886, "500 K": 0.934, "600 K": 0.963}}, "dielectric_response": {"method": "Perturbation theory in r²SCAN+rVV10 by our DFT code, on a shifted 2×2×2 mesh, with the ions' part from the harmonic modes at Γ. One soft mode can dominate that part in a cell.", "known_error": "These weren't themselves checked against measurements. In 356 oxide cells both constants were a median 2% above those of a method in VASP, whose static constant erred by about 25% against measured oxides. That one was 1.6 to 1.8 times too high for five of nine films with much La or Zr, and only 0.4 to 0.6 of the four highest measured constants, those of Nb₂O₅, SrTa₂O₆, LaLuO₃ and a bismuth borate.", "electronic_dielectric_constant": 3.64, "static_dielectric_constant": 13.1, "mean_born_charges_e": {"Al": 2.89, "Hf": 4.64, "Mg": 2.13, "O": -2.22}}, "run_times": ["r²SCAN+rVV10 relaxation, perturbation theory with a field and Allen–Feldman sums in our DFT code (99 atoms): 629 s on 16 vCPUs (AMD EPYC)."]}